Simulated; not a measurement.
{"formula": "Ta4GaGe", "space_group": "P4/mcc", "property": "plasma frequency and Fermi velocity", "method": {"name": "r²SCAN", "program": "The DFT code and BoltzTraP2 26.3.1", "known_error": "In our tests on 28 metals, its plasma frequencies missed the measured ones by 13% in the median and were mostly too high, most of all in the magnets Fe and FeSn, at 1.7 and 2.6 times the measured."}, "notes": ["BoltzTraP2 interpolated the bands from 648 irreducible k-points. The sums over the Fermi surface are at 300 K, without spin–orbit coupling. The plasma frequency is Drude's, unscreened. All electrons are taken to have one mean free path λ, which isn't calculated. Correlations that make electrons heavier are left out."], "values": {"plasma_frequency_eV": 3.42, "rms_fermi_velocity_1e5_m_per_s": 3.96, "resistivity_times_mean_free_path_1e-16_ohm_m2": 17.4, "lowest_plasma_frequency_eV": 2.23, "highest_plasma_frequency_eV": 5.01, "resistivity_times_mean_free_path_along_best_axis_1e-16_ohm_m2": 8.51, "resistivity_times_mean_free_path_along_worst_axis_1e-16_ohm_m2": 36.4}, "structure": {"cell": {"a": 6.241, "c": 5.155}, "sites": [["Ta", "8m", 0.159, 0.3415, 0], ["Ga", "2a", 0, 0, 0.25], ["Ge", "2c", 0.5, 0.5, 0.25]], "relaxed_in": "r²SCAN", "starting_structure": "a calculated one from the Alexandria database"}, "ground_state": {"method": "r²SCAN", "program": "dft", "energy_above_hull_meV_per_atom": 37, "magnetic_order": "none"}, "notes_on_the_results": {"notes": ["The plasma frequency is 2.23 eV in the ab plane and 5.01 along c, with a root mean square of 3.42. On their own k-mesh, these sums have 0.48 states per eV and atom at the Fermi level.", "The resistivity times λ is 36.4 × 10⁻¹⁶ Ω m² in the ab plane and 8.51 along c, with a harmonic mean of 17.4."]}, "run_times": {"this_property": ["r²SCAN single point with band energies (12 atoms, 250 k-points, bands at 48 k-points): 17 s on 4 vCPUs (AMD EPYC).", "r²SCAN single point with band energies, 6 runs (12 atoms, 250 k-points): from 11 s (bands at 112 k-points) to 24 s (bands at 648 k-points) on 16 vCPUs (AMD EPYC), summing to 97 s.", "BoltzTraP2, band interpolation and Boltzmann transport, 4 runs (12 atoms, 8 bands): from 4 s (112 irreducible k-points) to 7 s (648 irreducible k-points) on 4 vCPUs (AMD EPYC), summing to 20 s.", "Together these used 28 vCPU-minutes."]}}